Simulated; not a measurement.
{"fragment": "Ni(CH2CHCH2)Cp", "formula": "NiC8H10", "covered_by": "Cl*, 6 in the cell, or 5.2 a nm²", "abbreviations": {"Cp": "cyclopentadienyl, C5H5"}, "face": "NiSi(111)", "about": "Part of a network of reactions for the thermal atomic layer deposition of NiSi on itself. The slab was cut from the crystal at rev-vdW-DF2's lattice (a = 5.156, b = 3.364, c = 5.600 Å), and is 8.2 Å thick, with its lowest 57% of atoms held and Ni and Si outermost. In rev-vdW-DF2 it had the lowest surface energy, by only 1 to 3%, of 39 endings of 9 low-index faces that aren't polar, each in its smallest cell, at chemical potentials midway between those of the film's equilibria with its two neighbouring solids. In rev-vdW-DF2's tests of this slab with Cl, CO and an adatom, a finer k-mesh than the energies' moved an energy of adsorption by up to 0.01 eV (0.8%), a wider cell (where the site was the same) by 0.009 eV (0.7%), and more held layers by 0.03 eV (2.3%), where the percentages are of those energies' mean size.", "method": "Plane-wave PAW DFT in our DFT code. rev-vdW-DF2 made the structures and vibrations, from starts that learned potentials proposed, and r²SCAN+rVV10, optB88-vdW and RPBE are single points on those structures. optB88-vdW is close kin to rev-vdW-DF2, so their agreement shows little. RPBE has no dispersion, so it binds large fragments too weakly, to the slab and to each other. A star marks what is adsorbed. Energies are electronic, with no zero-point energy unless they say so. PET-MAD ran with D3 dispersion. The slab is Ni42Si48, with its lowest 51 atoms held, in a cell of 1.16 nm² by 30 Å, with a dipole correction. Its k-mesh is 2×2 shifted for structures and 3×3 shifted for energies, which are extrapolated from a Gaussian smearing of 0.2 eV. Each energy had a search for lower electronic states. rev-vdW-DF2's also tested for a magnet, and the other methods have spin only where it found one. In a bond or a structure the slab's atoms are marked (s) and the layer's (l), and z is from the slab's highest atom under the layer alone. Atoms count as bonded within 1.22 times the sum of their covalent radii plus 0.1 Å, and hollows of different stacking aren't told apart. Wavenumbers are with the slab held still, so by the reduced mass the stretch of a bond to one of its atoms is too low, by up to about half where that atom is much the lighter. The layer is held still too, so the stretch of a heavy atom's bond to one of its light atoms can be several times too low. The layer's copies are spectators, and whatever the equation names is added to them. Every structure has that same count, which stay whole on the slab but are arranged anew, and its energy is taken against the layer alone, as its own search arranged it, which needn't be the lowest way. What is added can squeeze the spectators into the rest of a small cell, which can cost more than on a wide face at this coverage. Only a metal atom that is added, bare or in a complex, may bond to spectators, and not if one of its ligands is their like. Any other bond to one counts as another species, and so as another step. Whether such a layer would form, or last at a process's temperature, isn't tested here.", "the_layer_alone_in_rev-vdW-DF2": {"copies_by_their_bonds": {"Cl to 1 Si": 6}}, "known_errors": ["Against 9 binding energies of H, O and small molecules on Ru, Rh and Ir, derived from measurements, the mean absolute error was 0.33 eV (29% of the mean size) in rev-vdW-DF2, 0.49 (43%) in r²SCAN+rVV10, 0.33 (29%) in optB88-vdW and 0.29 (25%) in RPBE. In rev-vdW-DF2, all of them were too strong. RPBE's error is mostly that of NH₃ and two alkanes, which it binds too weakly or not at all. In rev-vdW-DF2, 7 differences between them of over 0.2 eV (0.61 on average) were 25% off, and 100% had the right sign. So rev-vdW-DF2 missed our pass mark (0.2 eV and 25%, with differences under 50% off and 85% right in sign). Trends between faces are barely tested. No measured case had a halogen, a precursor or a large ligand, or was on Mo or a compound.", "In all 26 whole reactions that were checked against tabulated enthalpies (of metal halides, carbonyls and RuO₄), all four methods put the way from the gaseous precursor to the film too far uphill, by a mean 1.6 to 1.9 eV a molecule (47% to 57% of the mean size). Their spread doesn't show this error, and how it's shared among the steps is unknown.", "That check is of clean faces. Among spectators only two values were checked, water's binding among O on Ru and CO's barrier to burning among O on Rh (with 0.44 of a layer, against the measured 0.5), and the mean absolute error was 0.18 eV (20% of the mean size) in rev-vdW-DF2, 0.33 (37%) in r²SCAN+rVV10, 0.18 (21%) in optB88-vdW and 0.27 (30%) in RPBE. These are too few for a pass.", "A lower arrangement may exist. A fragment that is no step's reactant has seldom had such a start.", "Of 161 random states and tops on covered faces, a search twice as long from another seed found one lower by over 0.1 eV for 29 (18%), by 1.12 eV at most, and only a higher one for 25. It found one for 1 of the 2 that had none.", "In 14 random cases with no spin in the narrower cells, VASP's r²SCAN+rVV10 gave the saddles' heights over their two ends within 0.008 eV of this program's on average (1.0% of their mean size), and 0.04 eV at worst."], "search": "The learned potential PET-MAD relaxed 56 starts, and then 40 changes to the lowest. The starts brought the free molecule down onto the layer or into a hole in it, or took its poses from the clean face, so a lower form may lie behind a barrier. One more had DFT's state on the clean face, held while the spectators settled. Another learned potential relaxed the lowest again. DFT relaxed 8 of the proposed structures.", "reaction": "Ni(CH2CHCH2)Cp(g) → Ni(CH2CHCH2)(Cp)*", "its_energy_eV": {"covered": {"rev-vdW-DF2": -0.68, "r²SCAN+rVV10": -0.73, "optB88-vdW": -0.87, "RPBE": 0.28, "range": "1.15 eV, 180% of their mean size (0.19 eV without RPBE)", "signs": "differ, but only by RPBE's"}, "clean": {"rev-vdW-DF2": -1.93, "r²SCAN+rVV10": -2.15, "optB88-vdW": -2.04, "RPBE": -0.57}}, "rise_from_the_clean_face_eV": {"rev-vdW-DF2": 1.24, "r²SCAN+rVV10": 1.42, "optB88-vdW": 1.18, "RPBE": 0.85, "range": "0.57 eV, 49% of their mean size (0.24 eV without RPBE)", "signs": "agree"}, "entrance": "PET-MAD pressed the molecule through the layer onto the slab and lifted it off in several ways, and DFT relaxed only the highest point of the lowest one or two, with the height of its centre held and springs that keep its bonds from stretching far, which can raise it. A point whose layer then moved by over 0.8 Å is passed over, so the easiest way in may be lower. It lay 2.6 Å from the slab, and at -0.25 eV against the free molecule in rev-vdW-DF2. So no clear barrier over the gas was seen, but the potential may hide one further in. The layer moved by up to 0.3 Å in that relaxation, so a point further in may lie higher.", "in_rev-vdW-DF2": {"bonded": "it lies clear of the slab", "bonded_on_the_clean_face": "Ni to 1 Si; C to 1 Si", "bonds_to_the_slab_Å": "none, and the nearest contact is 3.05 Å", "own_bonds_Å": {"Ni1–C2": 2.0, "Ni1–C5": 1.95, "C2–C5": 1.42, "Ni1–C7": 2.0, "C5–C7": 1.42, "Ni1–C10": 2.14, "Ni1–C12": 2.11, "C10–C12": 1.42, "Ni1–C14": 2.07, "C12–C14": 1.44, "Ni1–C16": 2.1, "C14–C16": 1.42, "Ni1–C18": 2.07, "C10–C18": 1.43, "C16–C18": 1.43}, "bader_charge_e": 0.27, "bader_charges_e": {"Ni1": 0.59, "C2": -0.13, "C5": -0.07, "C7": -0.13, "C10": -0.09, "C12": -0.1, "C14": -0.1, "C16": -0.1, "C18": -0.11}, "work_function_eV": {"the_layer_alone": 5.55, "with_it": 4.5}, "wavenumbers_cm-1": "30 34 42 47 56 64 79 129 147 289 306 337 375 403 457 541 566 578 693 742 759 778 815 822 825 878 881 895 899 901 948 984 999 1008 1034 1041 1109 1188 1205 1240 1324 1335 1375 1394 1418 1454 1472 3017 3019 3061 3111 3113 3133 3135 3143 3153 3163", "to_the_nearest_spectators_Å": ["H11–Cl(l) 2.71", "H6–Cl(l) 2.90", "H13–Cl(l) 3.30"], "structure_Å": "Ni1 0.00 0.00 4.82; C2 0.24 -1.83 5.59; H3 -0.13 -1.74 6.62; H4 -0.13 -2.70 5.03; C5 1.46 -1.22 5.21; H6 2.01 -1.58 4.34; C7 1.75 0.04 5.79; H8 2.57 0.64 5.38; H9 1.48 0.25 6.83; C10 -0.29 1.01 2.95; H11 0.46 1.03 2.17; C12 -1.29 0.03 3.15; H13 -1.48 -0.83 2.51; C14 -1.99 0.33 4.36; H15 -2.83 -0.23 4.77; C16 -1.44 1.52 4.91; H17 -1.75 2.03 5.82; C18 -0.34 1.90 4.08; H19 0.32 2.76 4.23; Cl(l) 3.04 0.24 2.07; Cl(l) 0.93 -2.54 1.83; Cl(l) -4.06 -2.84 2.07"}, "notes": ["Ni(CH2CHCH2)(Cp)* is bound differently on the clean face (Ni to 1 Si; C to 1 Si), so the two faces' values are of unlike states."], "run_times": ["a search for a fragment's layers with the learned potential PET-MAD (106 atoms): 2,197 s on 16 vCPUs (AMD EPYC).", "anneals by molecular dynamics, and relaxations with a learned potential, and not DFT (96 atoms): 116 s on one shared H100.", "relaxations with a learned potential, and not DFT, 2 runs (96 to 115 atoms): 2 s each on one shared H100.", "rev-vdW-DF2 relaxation of a slab in our DFT code, 12 runs (96 to 115 atoms): 45 to 880 s each on 16 vCPUs (AMD EPYC, Intel Xeon).", "rev-vdW-DF2 single point on a slab in our DFT code, with a search for lower electronic states, 6 runs (96 to 115 atoms): 27 to 1,170 s each on 16 vCPUs (AMD EPYC, Intel Xeon).", "a search for a fragment's poses with the learned potential PET-MAD (109 atoms): 1,691 s on 16 vCPUs (AMD EPYC).", "a search for a fragment's poses among spectators with the learned potential PET-MAD (115 atoms): 1,823 s on 16 vCPUs (Intel Xeon).", "a search for spectators' places around a held fragment with the learned potential PET-MAD (115 atoms): 114 s on 16 vCPUs (AMD EPYC).", "r²SCAN+rVV10 single point on a slab in our DFT code, with a search for lower electronic states, 3 runs (96 to 115 atoms): 456 to 714 s each on 16 vCPUs (Intel Xeon).", "optB88-vdW single point on a slab in our DFT code, with a search for lower electronic states, 3 runs (96 to 115 atoms): 59 to 60 s each on 16 vCPUs (AMD EPYC).", "RPBE single point on a slab in our DFT code, with a search for lower electronic states, 3 runs (96 to 115 atoms): 50 to 105 s each on 16 vCPUs (AMD EPYC, Intel Xeon).", "rev-vdW-DF2 force constants of an adsorbate by finite differences in our DFT code, 4 runs (115 atoms): 652 to 1,317 s each on 16 vCPUs (AMD EPYC, Intel Xeon).", "rev-vdW-DF2 relaxation with a molecule's height held in our DFT code, with the learned potential PET-MAD choosing the steps, 2 runs (115 atoms): 384 to 427 s each on 16 vCPUs (AMD EPYC, Intel Xeon)."]}